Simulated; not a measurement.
{"formula": "CaAgP", "space_group": "P-62m", "property": "Raman spectrum", "method": {"name": "harmonic modes at Γ, from force constants by perturbation theory in r²SCAN", "program": "The DFT code, with our own scripts for the modes and their symmetries", "known_error": "In our tests on 8 metals, half of 23 measured Raman lines were met within 2.1%, but three were 13 to 15% off."}, "notes": ["Only a few kinds of bond are examined in naming a mode's motion, so it may also stretch others.", "The lines' areas aren't calculated.", "The k-points can move a metal's low modes far: in our tests a denser mesh raised one by half in one metal, and made a large imaginary one real in another."], "caution": "Some of these results are doubtful; see the notes after them.", "values": {"lines_allowed_by_symmetry": 10, "strongest_line_cm-1": null, "strongest_line_percent_of_area": null, "strongest_line_efficiency_1e-9_per_cm_per_sr": null, "total_efficiency_1e-9_per_cm_per_sr": null, "lines": [{"frequency_cm-1": 73, "symmetry": "E″", "kinetic_energy_and_motion": "Ag 100%"}, {"frequency_cm-1": 84, "symmetry": "E′", "kinetic_energy_and_motion": "Ag 97%"}, {"frequency_cm-1": 108, "symmetry": "A1′", "kinetic_energy_and_motion": "Ag 91%"}, {"frequency_cm-1": 127, "symmetry": "E′", "kinetic_energy_and_motion": "Ca 48%, Ag 36%, P 15%"}, {"frequency_cm-1": 175, "symmetry": "E″", "kinetic_energy_and_motion": "Ca 100%"}, {"frequency_cm-1": 189, "symmetry": "A1′", "kinetic_energy_and_motion": "Ca 91%"}, {"frequency_cm-1": 189, "symmetry": "E′", "kinetic_energy_and_motion": "Ca 67%, P 30%"}, {"frequency_cm-1": 234, "symmetry": "E′", "kinetic_energy_and_motion": "P 65%, Ca 34%; stretches Ag–P"}, {"frequency_cm-1": 255, "symmetry": "E′", "kinetic_energy_and_motion": "P 77%, Ca 22%; stretches Ag–P"}, {"frequency_cm-1": 269, "symmetry": "E′", "kinetic_energy_and_motion": "P 93%; stretches Ag–P"}], "optical_modes_by_where_symmetry_allows_them": {"Raman": "2A1′ + 2E″", "infrared": "3A2″", "Raman and infrared": "6E′", "neither Raman nor infrared": "A1″ + 2A2′"}}, "structure": {"cell": {"a": 7.031, "c": 4.184}, "sites": [["Ca", "3f", 0.4119, 0, 0], ["Ag", "3g", 0.7482, 0, 0.5], ["P", "1a", 0, 0, 0], ["P", "2d", "1/3", "2/3", 0.5]], "relaxed_in": "r²SCAN", "starting_structure": "a measured one from the Crystallography Open Database"}, "ground_state": {"method": "r²SCAN", "program": "dft", "energy_above_hull_meV_per_atom": 0, "magnetic_order": "none"}, "notes_on_the_results": {"notes": ["In r²SCAN the crystal has no gap, so any laser would be in resonance.", "A separate calculation of its harmonic spectrum, by frozen waves, found no imaginary mode at its own wavevectors.", "The remaining notes are on the crystal's structure and ground state.", "The ground state's bands, in r²SCAN, touch or overlap only slightly, and that functional can close a real gap."]}, "run_times": {"this_property": ["r²SCAN DFPT Γ-point phonons with their ground state (9 atoms, 588 k-points): 10 min on 16 vCPUs (Intel Xeon)."]}}